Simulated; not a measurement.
{"formula": "CdMoTeO6", "space_group": "P-42_1m", "property": "relaxed structure and ground state", "method": {"name": "PBE+U (U = 4.38 eV on Mo)", "program": "dft", "in_general": "The crystal is relaxed with density functional theory in a plane-wave PAW code, using PBE+U, with spin. That is PBE, a GGA functional, with Dudarev's U of 2.4 eV on V, 2.8 eV on Cr, 3.9 eV on Mn, 3.5 eV on Fe, 3.32 eV on Co, 6.2 eV on Ni, 4.38 eV on Mo and 6.2 eV on W. DFT starts from a learned potential's guess (PET-MAD or PET-OMat) where that lies near the starting structure, and from the starting structure too where the guess goes far. A few collinear magnetic orders are tried wherever a moment survives, and the relaxation keeps the starting symmetry unless such an order, or an order of the orbitals, lowers it. All this is at 0 K, for perfectly ordered crystals, without zero-point energy, spin–orbit coupling or long-range dispersion forces. Each U acts on the metal's d orbitals, made orthogonal to its neighbours' orbitals. The values are those that Wang et al. use (2021, Sci. Rep. 11, 15496), but we refitted V's, Cr's and Fe's to measured enthalpies, since theirs act on other orbitals and are too strong on these. With a U the d electrons can settle in several states. So where a magnetic ion's electrons have a choice of orbitals, or a magnet has little or no gap, the DFT code searches for the lowest state within the cell. Where its orbitals have less symmetry than the crystal, the atoms are free to follow.", "caveats": ["The reference energies of O₂, F₂, Cl₂ and each metal with a U, and most values of U, were fitted to measured formation enthalpies, which may have included this crystal's."]}, "values": {"volume_Å3_per_atom": 15.03, "density_g_per_cm3": 5.3, "formation_energy_eV_per_atom": -1.665, "band_gap_eV": 3.24, "least_direct_gap_eV": 3.35, "magnetic_order": "none"}, "structure": {"cell": {"a": 5.346, "c": 9.469}, "sites": [["Cd", "2a", 0, 0, 0], ["Mo", "2c", 0, 0.5, 0.3104], ["Te", "2c", 0, 0.5, 0.7486], ["O", "4e", 0.1819, 0.6819, 0.4197], ["O", "4e", 0.2835, 0.7835, 0.7873], ["O", "4e", 0.3085, 0.8085, 0.1194]], "relaxed_in": "PBE+U (U = 4.38 eV on Mo)", "starting_structure": "a measured one from the Crystallography Open Database", "before_relaxation": {"space_group": "P-42_1m", "cell": {"a": 5.286, "c": 9.066}, "sites": [["Cd", "2a", 0, 0, 0], ["Mo", "2c", 0, 0.5, 0.314], ["Te", "2c", 0, 0.5, 0.7424], ["O", "4e", 0.1803, 0.6803, 0.4299], ["O", "4e", 0.2821, 0.7821, 0.7872], ["O", "4e", 0.309, 0.809, 0.1231]]}}, "measured": ["Measured at an unlisted temperature: a = 5.286 Å and c = 9.066 Å (Zhao et al., Journal of Materials Chemistry C, 2013; COD 7233205). The relaxed volume is 6.8% larger. In the measured cell, the relaxed fractional coordinates put every atom within 0.10 Å of its measured place."], "notes_on_the_results": {"notes": ["Relaxed CdMoTeO₆: space group P-42_1m, 18 atoms in the primitive cell, 15.03 Å³ per atom, 5.30 g/cm³", "Neighbours: Cd has 8 O (4 at 2.25 and 4 at 2.77 Å). Mo has 4 O (2 at 1.72 and 2 at 1.88 Å) [MoO₄ tetrahedron, angles 106 to 121°]. Te has 4 O (2 at 1.91 and 2 at 2.17 Å, the nearest two 98° apart). O1 has 1 Mo at 1.72 Å. O2 has 1 Mo at 1.88 Å, 1 Te at 2.17 Å (Mo–O–Te 141°) and 2 Cd at 2.77 Å. O3 has 1 Te at 1.91 Å and 2 Cd at 2.25 Å. The shortest Cd–Cd distance is 3.78 Å and Cd–Mo 3.97 Å.", "The strongest bonds, judged by their lengths, form layers, and the shortest contact between those is O–O at 3.16 Å.", "Formation energy: −1.665 eV per atom, from hcp Cd (space group P6_3/mmc), Mo's fitted energy, trigonal Te (space group P3_121) and O₂'s fitted energy.", "Magnetism: no moments survive from a start with parallel spins.", "Occupations of the d shells' natural orbitals, out of 1 for each spin, with U = 4.38 eV on Mo: Mo, 0.42, 0.41 × 2, 0.39, 0.37 in both spins.", "Band gap (PBE+U): 3.24 eV, indirect, from Γ to a point near k = (0.46, 0, 0.48). The least direct gap is 3.35 eV, at a point near k = (0.46, 0.04, 0.5). Here k is in the reciprocal axes of the conventional cell."]}, "run_times": {"this_calculation": ["PBE+U single point (18 atoms, 36 k-points, spin-polarised): 13 s on 4 vCPUs (AMD EPYC).", "PBE+U relaxation (18 atoms, 36 k-points, 10 steps): 24 s on 4 vCPUs (AMD EPYC).", "PBE+U relaxation (18 atoms, 150 k-points, 2 steps): 8 s on 16 vCPUs (AMD EPYC).", "PBE+U single point with band energies, 4 runs (18 atoms, 150 k-points): from 17 s (bands at 23 k-points) to 22 s (bands at 44 k-points) on 4 vCPUs (AMD EPYC), summing to 75 s.", "Together these used 9.6 vCPU-minutes."]}}